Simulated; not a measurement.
{"formula": "Hf6MnRu5", "space_group": "Immm", "property": "optical response and colour of a metal", "method": {"name": "r²SCAN", "program": "dft", "known_error": "In our tests on 21 metals, its reflectance near 633 nm missed the measured one by 4 percentage points in the median, but by 19 to 28 in copper, TiN and AuAl₂, and in an earlier test by 38 in VN."}, "notes": ["The spectrum is that of independent particles, without local fields or spin–orbit coupling. The free electrons' damping isn't calculated, but taken as 0.1 eV. The transitions between bands are smeared by 0.1 eV, and their lifetimes, which would smooth peaks and dips, are left out.", "A reflectance is a flat surface's at normal incidence, and the colour is that of its mirror reflection in daylight. They and ε are means over polarisations. The film is free-standing and has that mean ε, and the sunlight is AM1.5G. The sphere is far smaller than the wavelength, and a value for a range is a mean over photon energy.", "The lowest plasmon is taken as the first energy at which ε₁ rises through zero with an ε₂ under 2, or under 5 if that zero is sharp. The strongest peak of energy loss can lie far higher. Over 8 eV ε₁ often grazes zero, so the plasmon can be many eV wide, and another zero could have counted. Its energy hasn't been tested against measurement."], "structure": {"cell": {"a": 4.549, "b": 6.434, "c": 13.64}, "sites": [["Hf", "4g", 0, 0.2456, 0], ["Hf", "8l", 0, 0.2523, 0.3353], ["Mn", "2b", 0, 0.5, 0.5], ["Ru", "2c", 0.5, 0.5, 0], ["Ru", "4i", 0, 0, 0.167], ["Ru", "4j", 0.5, 0, 0.3332]], "relaxed_in": "r²SCAN", "starting_structure": "a calculated one from the Alexandria database"}, "values": {"unscreened_plasma_energy_of_free_electrons_eV": 4.44, "least_unscreened_plasma_energy_over_polarisations_eV": 4.34, "polarisation_of_plasmon_and_onset": "none, as they are those of the mean ε", "lowest_plasmon_eV": 12.99, "interband_onset_eV": null, "reflectance_percent": {"450 nm": 50, "550 nm": 53, "633 nm": 53, "650 nm": 52}, "permittivity_at_633_nm": {"ε1": 14, "ε2": 26}, "interband_ε2": {"0.5 eV": 17, "0.75 eV": 9.1, "1 eV": 11, "1.25 eV": 17, "1.5 eV": 20, "2 eV": 26, "3 eV": 20, "5 eV": 14}, "colour_CIELAB": {"L*": 78, "a*": 0, "b*": 3, "C*": 3}, "sunlight_absorbed_by_an_opaque_piece_percent": 48, "daylight_through_a_10_nm_film_percent": 18, "width_of_hyperbolic_range_eV": 0.0, "absorption_of_a_small_sphere_in_water_um2_per_um3": {"400 to 700 nm": 9.5, "700 to 1350 nm": 4.1}, "mean_interband_ε2_from_800_to_2500_nm": 14}, "ground_state": {"method": "r²SCAN", "program": "dft", "energy_above_hull_meV_per_atom": 19, "magnetic_order": "none"}, "notes_on_the_results": {"notes": ["The free electrons' plasma energy is 4.44 eV (4.5 along a, 4.5 along b and 4.3 along c). The mean ε₁ first rises through zero at 0.88 eV, but with an ε₂ of 12 that is too damped to count as a plasmon. The lowest zero that is sharp, or has little loss, is the plasmon at 12.99 eV.", "Up to 8 eV, the mean ε₂ of the transitions between bands has a local peak of 26 at 2.0 eV. It is already over 1 at 0.3 eV, the lowest energy that is looked at, so no onset is given. A clear window, in which it stays under 1 just above the plasmon, is looked for only where the plasmon lies under 5 eV.", "Between 0.5 and 5 eV, a small sphere of it in water absorbs with its most prominent peak at 0.85 eV, where its cross-section for each volume is 7.3 μm² per μm³ and ε is −2.6 + 12i for the polarisation that absorbs most. By 5 eV that cross-section has risen further, to 37. The sphere's plasmon needs ε₁ near −3.5 and a small ε₂."]}, "run_times": {"this_property": ["r²SCAN single point with independent-particle optics (12 atoms, 320 k-points, 160-point k-mesh for the optics, 246 bands, k·p interpolation between the k-points): 7.8 min on 4 vCPUs (Intel Xeon)."]}}